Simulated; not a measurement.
{"formula": "Y2SnSi", "space_group": "Amm2", "property": "orbital make-up of the electronic states", "method": {"name": "r²SCAN, with Löwdin's projections of the states", "program": "our DFT code", "known_error": "In our tests on 61 crystals, our DFT code and VASP agreed within 0.05 eV on a centre and 1 point on a share nine times in ten, but another choice of orbitals often changes a share by 10 to 60% of itself, and typically moves a centre by 0.1 eV, or by 0.3 for an early metal's d and 0.7 for a metal's p."}, "notes": ["Our DFT code projects the states on free atoms' orbitals, made orthogonal by Löwdin's method, and our own script averages over energy, so counts and shares are approximate.", "A shell's centre is the mean energy of the middle 80% of its filled states, over all its element's atoms, and its marks are the means around their 10% and 90% points. Its count includes its share of the bonds, so a formally empty shell has one too.", "Energies are from the Fermi level, and states are counted down to −17 eV. A shell may have gaps between its marks, so its centre is a mean and needn't be a level. Weight in a distant band can pull a mark far out, and the centre too.", "Densities of states are of both spins, and are converged to about 5%, except beside narrow peaks and in dips. Those at the Fermi level are averaged over about 0.1 eV, so beside a steep edge they take in its tail.", "The rest of the states lies in shells that aren't named, such as most elements' outer s, or in no orbital, as between the atoms. Most metals' empty p shells aren't projected on, so their neighbours' counts and shares take in part of that weight.", "The d shell of Y is wide enough to take in part of the neighbours' states, so its weight in the filled states and at the Fermi level can be too high.", "These states are calculated without spin–orbit coupling, which would split Sn 5p."], "values": {"filled_shells": {"Y 4d": {"electrons_per_atom": 2.2, "centre_eV": -2.01, "lower_mark_eV": -6.5, "upper_mark_eV": -0.3}, "Sn 5s": {"electrons_per_atom": 1.3, "centre_eV": -7.97, "lower_mark_eV": -9.9, "upper_mark_eV": -5.0}, "Sn 5p": {"electrons_per_atom": 2.9, "centre_eV": -2.81, "lower_mark_eV": -6.1, "upper_mark_eV": -1.1}, "Si 3p": {"electrons_per_atom": 3.0, "centre_eV": -2.68, "lower_mark_eV": -5.5, "upper_mark_eV": -1.2}}, "states_at_the_fermi_level_per_eV_per_atom": 0.46, "mean_states_per_eV_per_atom_in_ranges_from_the_fermi_level": {"−1.5 to 0 eV": 0.46, "−0.3 to 0 eV": 0.47, "0 to 0.3 eV": 0.5, "0 to 1.5 eV": 0.47}, "shares_at_the_fermi_level_percent": {"Y 4d": 75, "Sn 5p": 10, "Si 3p": 10, "the rest": 5}, "states_at_the_fermi_level_per_eV_per_atom_of_its_element": {"Y 4d": 0.68, "Sn 5s": 0.005, "Sn 5p": 0.19, "Si 3p": 0.18}}, "structure": {"cell": {"a": 4.056, "b": 4.415, "c": 11.024}, "sites": [["Y", "2a", 0, 0, 0], ["Y", "2b", 0.5, 0, 0.2797], ["Sn", "2a", 0, 0, 0.7173], ["Si", "2b", 0.5, 0, 0.5465]], "relaxed_in": "r²SCAN", "starting_structure": "a calculated one from the Open Quantum Materials Database"}, "ground_state": {"method": "r²SCAN", "program": "our DFT code", "energy_above_hull_meV_per_atom": 60, "magnetic_order": "none"}, "notes_on_the_results": {"notes": ["Within 1.5 eV of the Fermi level the density of states, per eV and atom and averaged over about 0.1 eV, is highest (0.69) at −0.70 eV. Within 1.5 eV of the Fermi level it is lowest (0.25) at −1.35 eV."]}, "run_times": {"this_property": ["Our DFT code, r²SCAN single point with density of states (4 atoms, 9×9×9 k-mesh, 16×16×16 k-mesh for the density of states): 11 s on 16 vCPUs (AMD EPYC)."]}}